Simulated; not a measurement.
{"formula": "Hf2RuPdSb2", "space_group": "I-42d", "property": "refractive index and optical absorption", "method": {"name": "r²SCAN by independent particles, moved to HSE06's gap, without excitons, local fields, phonons or spin–orbit coupling", "program": "dft", "known_error": "In our tests on 54 crystals with direct gaps over 1.2 eV, it missed the refractive index measured below the gap by 3% on average, while Abbe numbers were about a quarter too high, and absorption near the edge was often only half the measured."}, "notes": ["If p, d or f levels of Sb form a band edge, spin–orbit coupling mixes them, which can brighten a weak or forbidden transition, though not one that parity forbids.", "The onsets share the error of HSE06's gap. In our tests on 13 compounds of Ru, Rh or Os without moments, to which it gave under 2.3 eV, HSE06's gap was always wider than the measured one, by 0.35 eV on average."], "caution": "Some of these results are doubtful; see the notes after them.", "values": {"refractive_index_at_long_wavelengths": 3.93, "electronic_permittivity": 15.4, "refractive_index_at_589_nm": 5.09, "refractive_index_at_589_nm_by_polarisation": {"across c": 5.08, "along c": 5.1}, "birefringence_at_long_wavelengths": 0.021, "birefringence_at_589_nm": 0.02, "abbe_number": null, "onset_of_direct_absorption_at_1_per_μm_eV": 1.83, "onset_above_band_gap_eV": 0.7, "onset_of_direct_absorption_at_10_per_μm_eV": 1.99, "direct_absorption_at_589_nm_per_μm": 15, "efficiency_of_an_ideal_solar_cell_0.5_μm_thick_by_direct_absorption_percent": 17.0}, "structure": {"cell": {"a": 6.305, "c": 12.571}, "sites": [["Hf", "8d", 0.244, 0.25, 0.125], ["Ru", "4a", 0, 0, 0], ["Pd", "4b", 0, 0, 0.5], ["Sb", "8d", 0.7554, 0.25, 0.125]], "relaxed_in": "r²SCAN", "starting_structure": "a calculated one from the Open Quantum Materials Database"}, "ground_state": {"method": "r²SCAN", "program": "dft", "energy_above_hull_meV_per_atom": 0, "magnetic_order": "none"}, "notes_on_the_results": {"notes": ["Every transition is moved up by 0.24 eV, which makes the least direct gap 1.45 eV, as in HSE06. The band gap in HSE06 is 1.13 eV, and without phonons nothing is absorbed between the two.", "The transition across r²SCAN's least direct gap, at Γ, is forbidden or nearly so: its Kane energy 2|p|²/m is under 0.01 eV. The first transition at that point whose mean Kane energy is 1 eV or more lies 0.62 eV higher.", "Direct absorption that is under 1 per μm, but can still matter in a thick piece, begins at the least direct gap of 1.45 eV.", "The polarisations' onsets lie close together: their spread, from where one reaches 1 per μm to where all do, is 0.02 eV.", "Up to 8 eV, the mean ε₂, smoothed, has a peak of 25 at 2.9 eV.", "Light of 589 nm lies above the direct gap, so the index there is the real part of a complex one, which we haven't tested and which can change fast with the wavelength. The mean index rises by 0.4237 from 656 to 486 nm, for an Abbe number of 9.6, which doesn't count, since the crystal absorbs at or near those wavelengths.", "Sunlight (AM1.5G) offers 43.4 mA/cm² above the band gap of 1.13 eV, of which a film 500 nm thick on a mirror, with no reflection at its front, absorbs 22.5 by direct transitions. With only the radiative loss of a perfect absorber with that gap, a film's efficiency would be 17.0%. With so indirect a gap a real film also absorbs with a phonon's help, as silicon does, and could be far more efficient.", "The remaining notes are on the crystal's structure and ground state.", "Without spin–orbit coupling, a narrow gap in r²SCAN of a compound of Sb, Te, Hg or Tl can be too wide as well as too narrow."]}, "run_times": {"this_property": ["HSE06 single point with band energies (12 atoms, 75 k-points, bands at 7 k-points): 95 s on 16 vCPUs (AMD EPYC).", "r²SCAN single point with independent-particle optics, 2 runs (12 atoms, 147 k-points): 64 s (1 k-point for the optics, 58 empty bands) and 17 min (88 empty bands) on 4 vCPUs (AMD EPYC).", "Together these used 99 vCPU-minutes."]}}